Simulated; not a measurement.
{"formula": "Ca3Mg9Pd2", "space_group": "Immm", "property": "electric field gradients and quadrupole couplings", "method": {"name": "r²SCAN", "program": "our DFT code", "known_error": "In our tests on 74 crystals, 83 quadrupole couplings of various elements lay typically 10% from the measured ones, and within 25% four times in five, though small ones can be far off."}, "notes": ["The gradients are for atoms at rest. Vzz is the tensor's principal value of largest size. A coupling is the size of eQVzz/h, for the isotope's tabulated quadrupole moment Q (Stone, IAEA, INDC(NDS)-0833, 2021). A site's number counts its element's sites in the structure's order.", "The gradient at Pd is what is left of large parts that cancel. In our repeats of gradients over 0.3 × 10²¹ V/m² that passed our other checks, our DFT code's and VASP's sizes differed by over a quarter at 3 of 36 sites of Pd and 12 of 55 of Pt."], "caution": "Some of these results are doubtful; see the notes after them.", "structure": {"cell": {"a": 4.908, "b": 11.147, "c": 12.377}, "sites": [["Ca", "2a", 0, 0, 0], ["Ca", "4i", 0, 0, 0.3052], ["Mg", "2d", 0.5, 0, 0.5], ["Mg", "8l", 0, 0.2822, 0.1258], ["Mg", "8l", 0, 0.3598, 0.3688], ["Pd", "4h", 0, 0.1624, 0.5]], "relaxed_in": "r²SCAN", "starting_structure": "a calculated one from the Alexandria database"}, "values": {"sites": {"Ca1": {"Vzz_1e21_V_per_m2": 1.21, "asymmetry": 0.35, "isotope": "43Ca", "quadrupole_coupling_size_MHz": 1.2, "highest_NQR_line_MHz": 0.254}, "Ca2": {"Vzz_1e21_V_per_m2": -1.51, "asymmetry": 0.35, "isotope": "43Ca", "quadrupole_coupling_size_MHz": 1.49, "highest_NQR_line_MHz": 0.316}, "Mg1": {"Vzz_1e21_V_per_m2": 1.2, "asymmetry": 0.46, "Vzz_axis": "along c", "isotope": "25Mg", "quadrupole_coupling_size_MHz": 5.76, "highest_NQR_line_MHz": 1.67}, "Mg2": {"Vzz_1e21_V_per_m2": 1.01, "asymmetry": 0.63, "Vzz_axis": "at 88° to its shortest bond (to Mg)", "isotope": "25Mg", "quadrupole_coupling_size_MHz": 4.85, "highest_NQR_line_MHz": 1.36}, "Mg3": {"Vzz_1e21_V_per_m2": -0.84, "asymmetry": 0.79, "Vzz_axis": "towards a neighbouring Pd", "isotope": "25Mg", "quadrupole_coupling_size_MHz": 4.06, "highest_NQR_line_MHz": 1.11}, "Pd": {"Vzz_1e21_V_per_m2": -5.75, "asymmetry": 0.64, "isotope": "105Pd", "quadrupole_coupling_size_MHz": 91.7, "highest_NQR_line_MHz": 25.7}}}, "ground_state": {"method": "r²SCAN", "program": "our DFT code", "energy_above_hull_meV_per_atom": 107, "magnetic_order": "none"}, "notes_on_the_results": {"notes": ["At Ca1, Ca2 and Pd, a coarser mesh of k-points may change the gradient by up to a quarter, or by 0.04 × 10²¹ V/m² where it is small."]}, "run_times": {"this_property": ["Our DFT code, r²SCAN single point with electric field gradients, 2 runs (14 atoms): 12 s (320 k-points) and 20 s (640 k-points) on 16 vCPUs (Intel Xeon)."]}}